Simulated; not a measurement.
{"formula": "Mn3Cr2Sb(PO4)6", "space_group": "P1", "property": "Mössbauer parameters", "of": {"nucleus": "121Sb"}, "method": {"name": "r²SCAN", "program": "dft", "known_error": "In our tests its isomer shifts missed 16 measured ones by 0.5 mm/s on average, and its quadrupole couplings missed 83 measured ones of various elements, three of them Sb's, by 10% in the median."}, "notes": ["The parameters are for atoms at rest. Velocities are for the γ ray of 37.13 keV. They are calculated without the U, on the structure and in the magnetic order that r²SCAN+U gave. The coupling is eQVzz, for the ground level's tabulated quadrupole moment Q of −543 mb (Stone, IAEA, INDC(NDS)-0833, 2021).", "The hyperfine field rests on the calculated magnetic order, leaves out its orbital and dipolar parts, and isn't given as a value. At Sb in Pd₂MnSb it was 15% too large (Phys. Rev. C 13, OSTI 7362589).", "The isomer shift is against InSb, from the density at the nucleus by a straight line that is fitted to the measured shifts of 16 sites. In our tests that line put InSb itself at +0.47 mm/s, and not at zero. How well it ranks similar crystals hasn't been tested.", "Spin–orbit coupling is left out, which can move the gradients at and beside Sb. In our tests it moved some heavy elements' by next to nothing, and Bi's in Bi₂Se₃ by over half.", "The gradients are those of the magnetic state, whose order, uneven filling of the orbitals or slight distortion can give a site a gradient or an asymmetry that the structure's symmetry forbids.", "The remaining notes are on the crystal's structure and ground state.", "In our tests on oxides, the gap in r²SCAN with a U missed measured ones by 0.5 eV on average, and was about as often too wide as too narrow.", "r²SCAN+U can choose the wrong magnetic order, or give one to a crystal that really has none.", "With a U, an order of the d orbitals can distort a crystal far more than it really does."], "caution": "The crystal's structure or ground state is in some doubt; see the notes after the results.", "values": {"sites": {"Sb": {"isomer_shift_mm_per_s": 9.0, "quadrupole_coupling_mm_per_s": -1.09, "Vzz_1e21_V_per_m2": 2.48, "asymmetry": 0.77, "Vzz_axis": "towards a neighbouring O", "contact_hyperfine_field_T": null}}}, "structure": {"cell": {"a": 8.329, "b": 8.379, "c": 8.421, "alpha": 62.27, "beta": 62.38, "gamma": 62.12}, "sites": [["Mn", "1a", 0, 0, 0], ["Mn", "1a", 0.1939, 0.2046, 0.2077], ["Mn", "1a", 0.685, 0.7129, 0.7108], ["Cr", "1a", 0.335, 0.3492, 0.3511], ["Cr", "1a", 0.8418, 0.8535, 0.8534], ["Sb", "1a", 0.4919, 0.4971, 0.4978], ["P", "1a", 0.086, 0.806, 0.4099], ["P", "1a", 0.2884, 0.6006, 0.9142], ["P", "1a", 0.3953, 0.1016, 0.7969], ["P", "1a", 0.5945, 0.9095, 0.2972], ["P", "1a", 0.7967, 0.4096, 0.1007], ["P", "1a", 0.8944, 0.2982, 0.6123], ["O", "1a", 0.0232, 0.821, 0.2631], ["O", "1a", 0.088, 0.7416, 0.9144], ["O", "1a", 0.0938, 0.2925, 0.4587], ["O", "1a", 0.1634, 0.9616, 0.3562], ["O", "1a", 0.2537, 0.5983, 0.4272], ["O", "1a", 0.2578, 0.0307, 0.8029], ["O", "1a", 0.2691, 0.437, 0.1108], ["O", "1a", 0.3282, 0.188, 0.9457], ["O", "1a", 0.3614, 0.5253, 0.7458], ["O", "1a", 0.4153, 0.2664, 0.5889], ["O", "1a", 0.4286, 0.1069, 0.2841], ["O", "1a", 0.4326, 0.6686, 0.8986], ["O", "1a", 0.5154, 0.747, 0.3541], ["O", "1a", 0.5867, 0.4269, 0.2627], ["O", "1a", 0.6011, 0.9626, 0.7842], ["O", "1a", 0.6611, 0.8778, 0.4485], ["O", "1a", 0.7357, 0.9156, 0.0984], ["O", "1a", 0.7412, 0.3436, 0.5242], ["O", "1a", 0.7759, 0.6129, 0.9598], ["O", "1a", 0.8215, 0.2578, 0.0386], ["O", "1a", 0.8347, 0.4509, 0.6901], ["O", "1a", 0.9049, 0.0957, 0.7503], ["O", "1a", 0.9469, 0.3622, 0.1828], ["O", "1a", 0.9473, 0.7854, 0.6128]], "relaxed_in": "r²SCAN+U (U = 1.7 eV on Mn and 1 eV on Cr)", "starting_structure": "a calculated one from the Materials Project"}, "ground_state": {"method": "r²SCAN+U", "program": "dft", "energy_above_hull_meV_per_atom": 113, "magnetic_order": "antiferromagnetic", "kind_of_order_is_decided_in_this_method": false}, "notes_on_the_results": {"notes": ["At Sb the calculation gives a contact hyperfine field of size 15.1 T.", "By Löwdin's projections, Sb's valence shell holds 0.94 s and 1.68 p electrons, of which the p orbital along the axis of Vzz holds 0.56 electrons, and the two across it 0.56 each on average. These counts move charge from anions to cations, so they compare only between sites with like neighbours, and to about 0.03 electron. In our tests an imbalance of under 0.2 electron followed the gradient poorly. In a few test crystals an s electron was worth about −19 mm/s of shift, and a p electron +1.", "The remaining notes are on the crystal's structure and ground state.", "The crystal's relaxation began in space group R3 with 36 atoms in the primitive cell, and didn't keep that symmetry.", "The magnetic order is undecided, since the lowest states are too close to rank with confidence.", "The gap depends on the order: in r²SCAN+U and on the same k-points, another state, with a net moment of 20.0 μB per formula unit, has no gap.", "The electrons with a U may settle in several states, and this is the lowest that a search found in this cell.", "The ground state's band edges weren't searched for again with spin–orbit coupling, so its gap with that may be too wide."]}, "run_times": {"this_property": ["r²SCAN single point, 3 runs (72 atoms, spin-polarised): from 2.6 min (12 k-points) to 10 min (48 k-points) on 16 vCPUs, summing to 22 min.", "r²SCAN single point with electric field gradients (72 atoms, 48 k-points, spin-polarised): 7.1 min on 16 vCPUs (AMD EPYC).", "Together these used 7.7 vCPU-hours."]}}